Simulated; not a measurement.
{"material": "amorphous SiO₂/largely crystalline HfO₂ with an oxide layer of 50% Dy and 50% Ti", "family": "dipole layers between amorphous silica and largely crystalline hafnia", "design": {"dopant": "Dy", "codopant": "Ti", "share": 50}, "added_cations_1e14_per_cm2": {"Dy": 3.63, "Ti": 3.63}, "method": "Learned potentials made this structure. NEP89 quenched the two films, and PET-MAD relaxed them, and then, with every mass set to 25 u, melted the middle of the stack at 5000 K, held it at 3200 K for 4.5 ps, cooled it to 1400 K in 9 ps and then to 100 K, and relaxed it. r²SCAN in our DFT code at 500 eV (PAW, Γ point, dipole correction) then relaxed it for up to 12 steps, towards 0.12 eV/Å. Atoms tagged 0 stayed where the potentials put them, and those tagged 2 moved as one body. The undoped stacks' and crystalline oxides' values were calculated beforehand in our DFT code, with the same PAW files. A threshold shift is the vacuum step of a blank, which is the same stack with a layer of HfO₂, less this stack's. The learned potential is poor for open 4f shells, so it melted Y in place of Dy, and only the DFT relaxation tells the two apart. There Dy is trivalent, with its 4f electrons held in the core, so their levels are left out of the gap.", "check_against_measurements": "This method missed its check: for six elements, differences between mean shifts were 0.32 V off, where 0.25 was allowed and predicting no change gives 0.44. That supports a large change's direction, and not its size. The other quantities are unchecked. Measured with Dy alone, in other stacks: about −0.25 V from a 1 nm cap, of which an unknown share reached the interface (Van Elshocht et al., Journal of Vacuum Science and Technology B 27, 209, 2009). Measured with Ti alone, in other stacks: about +0.25 V for 1 nm of its oxide (Maeng et al., Applied Physics Letters 96, 082905, 2010).", "limits": "There is no silicon channel, gate metal or fixed charge, and the layer was put at the interface by hand. The potentials have no explicit long-range electrostatics. PET-MAD's energies favour large dipoles more than r²SCAN's do, so it probably exaggerates differences between layers. The slab's free faces can set its gap. The melt's height is fixed by an assumed volume for each oxide, which the added thickness mostly repeats.", "note": "This is one small glass. Its step scatters from glass to glass by 0.6 to 1.2 V, depending on the layer, so only the mean of many is a prediction. A state's shares are as our DFT code divides it among the atoms, and another division would give other shares.", "caution": "Some of these results are doubtful; see the notes after them.", "zero_of_the_shifts": "The blank only adds HfO₂ to HfO₂, which should shift nothing, yet its vacuum step lies 0.26 ± 0.05 V from that of the stack with no layer, for an unknown cause. So the zero of these shifts is unsure by about that much, and those from the blank were mostly more negative than the measured ones. This layer's mean shift is negative from the blank and positive from the stack with no layer, so the calculation doesn't show which way it moves a threshold.", "threshold_shift_of_all_cells_V": {"mean": -0.219, "standard_error": 0.068, "cells": 127, "mean_from_the_stack_with_no_layer": 0.053}, "r2SCAN": {"vacuum_step_hafnia_less_silica_eV": -1.165, "slab_gap_eV": 3.415, "highest_filled_state_shares": {"O": 0.95, "Si": 0.0, "Hf": 0.02, "Dy": 0.02, "Ti": 0.0}, "lowest_empty_state_shares": {"O": 0.21, "Si": 0.0, "Hf": 0.03, "Dy": 0.01, "Ti": 0.74}, "threshold_shift_V": -0.394, "largest_force_left_eV_per_angstrom": 0.081, "dopants": {"Dy": {"effective_coordination_number": 5.43, "oxygen_bond_angstrom": 2.277, "share_of_its_oxygens_on_Si": 0.24, "share_of_its_oxygens_on_Hf": 0.71}, "Ti": {"effective_coordination_number": 4.28, "oxygen_bond_angstrom": 1.869, "share_of_its_oxygens_on_Si": 0.17, "share_of_its_oxygens_on_Hf": 0.72}}, "Si_O_Si_bridges": 45, "oxygens_on_one_Si": 7, "O_O_bonds": 0}, "structure_from_the_learned_potentials": {"cell_angstrom": [10.5, 10.5, 29.0], "elements": "O O Si O O O O Si Si O O Si O O O Si O O Si Si Si O O Si O O O Si O O Si Si O O O O O Si Si O O O Si Si O O Si O O Si O O O O O O O O O Si O Si Si O O O O Si Si O O Si O Hf O Hf O Hf Hf O O Hf Hf O O O O Hf O O O O O O O Hf O Hf O Hf O Hf O O Hf O O Hf O O O Hf O Hf O O O O O Hf O O O Hf O O O O Hf Hf O Hf Hf Hf O O O Hf O O O O O Hf O Dy O Ti Dy O O O O O O Dy Ti Dy O Ti O O Ti O O O", "tags": "0111010001010011100100100000110011000100101011101110101000011010111101111122111211212222112221121111121221112222222211111211121212211212222112221111111111111111111111", "positions_angstrom": [[2.293, 9.936, 7.376], [7.715, 0.582, 10.24], [5.298, 8.81, 11.482], [5.837, 5.075, 10.656], [10.026, 10.475, 7.581], [1.991, 6.524, 13.083], [7.614, 9.796, 6.272], [3.198, 8.731, 6.782], [0.568, 2.601, 8.849], [1.295, 2.599, 13.212], [9.346, 1.275, 5.484], [1.886, 1.114, 13.29], [1.461, 1.271, 8.857], [9.196, 4.045, 5.616], [5.935, 3.255, 12.522], [6.541, 6.351, 9.988], [6.265, 8.932, 12.774], [6.15, 9.936, 8.428], [1.002, 10.329, 8.276], [7.487, 3.228, 13.009], [3.392, 6.002, 7.658], [3.493, 7.612, 7.935], [8.053, 4.762, 13.026], [0.441, 7.893, 5.982], [5.853, 1.203, 6.466], [0.282, 7.858, 7.623], [1.754, 5.787, 7.724], [6.083, 5.442, 6.924], [10.313, 5.751, 12.207], [5.243, 10.307, 10.764], [0.398, 6.431, 8.434], [9.341, 2.633, 6.405], [8.006, 6.354, 10.807], [3.739, 3.61, 11.016], [2.081, 8.043, 5.71], [0.166, 2.857, 7.307], [4.703, 9.292, 6.3], [2.854, 4.476, 9.953], [6.062, 10.117, 6.812], [10.09, 9.16, 5.4], [4.429, 5.467, 12.815], [6.029, 2.026, 8.927], [3.621, 6.859, 13.152], [9.2, 10.286, 6.176], [0.964, 9.453, 9.644], [1.475, 3.75, 9.516], [0.776, 9.792, 11.191], [9.614, 5.577, 7.838], [9.878, 0.107, 11.493], [4.973, 4.337, 11.791], [9.788, 2.281, 9.832], [6.267, 6.156, 8.366], [3.94, 8.097, 12.094], [4.55, 5.86, 6.457], [1.893, 0.21, 11.914], [10.116, 6.56, 5.47], [7.469, 5.895, 6.15], [5.995, 3.833, 6.927], [8.076, 2.392, 7.385], [6.226, 0.513, 9.631], [3.422, 1.087, 13.863], [9.087, 5.544, 6.261], [8.976, 1.349, 10.884], [3.85, 4.76, 8.628], [0.697, 8.302, 11.929], [2.409, 5.825, 10.768], [5.877, 7.77, 10.38], [1.081, 6.593, 11.497], [6.465, 2.39, 7.41], [8.414, 2.303, 12.06], [0.325, 6.711, 9.983], [8.697, 6.072, 12.274], [4.73, 4.647, 17.867], [8.126, 0.517, 19.381], [4.658, 0.464, 21.59], [8.15, 1.726, 23.169], [2.934, 4.614, 19.905], [8.18, 5.781, 19.427], [3.004, 3.43, 17.49], [6.396, 2.877, 23.598], [4.594, 2.405, 16.3], [1.134, 0.858, 16.327], [9.897, 4.312, 22.067], [1.575, 1.912, 18.175], [4.658, 5.714, 21.585], [9.904, 0.436, 23.543], [1.147, 0.469, 21.586], [4.652, 6.974, 23.166], [9.888, 7.828, 15.968], [6.403, 7.018, 19.506], [9.906, 8.127, 23.596], [8.154, 8.442, 21.783], [4.655, 8.441, 21.778], [6.494, 9.702, 19.92], [6.712, 8.036, 15.866], [4.651, 1.726, 23.169], [6.38, 4.508, 19.929], [4.572, 5.952, 19.468], [1.92, 2.629, 15.873], [6.17, 3.159, 18.38], [6.499, 1.77, 19.836], [1.148, 1.727, 23.168], [8.473, 10.008, 14.609], [1.147, 3.193, 21.776], [1.15, 6.977, 23.163], [4.973, 9.772, 17.943], [8.076, 4.248, 17.947], [10.003, 3.467, 17.816], [6.407, 0.436, 23.541], [4.65, 3.188, 21.774], [2.9, 5.684, 23.528], [9.903, 9.564, 22.07], [8.146, 5.72, 21.586], [2.899, 4.307, 22.064], [8.148, 3.192, 21.778], [1.142, 5.717, 21.583], [9.769, 1.744, 16.427], [1.126, 7.331, 17.831], [0.715, 9.884, 17.776], [1.225, 5.958, 19.426], [9.97, 4.525, 15.891], [2.901, 8.124, 23.594], [9.862, 7.073, 19.5], [4.813, 0.514, 19.52], [9.7, 1.826, 19.181], [6.401, 5.684, 23.542], [9.915, 4.544, 19.804], [6.401, 8.126, 23.6], [7.962, 1.194, 15.73], [6.406, 9.559, 22.072], [8.158, 0.469, 21.588], [0.879, 0.562, 19.507], [6.522, 8.4, 18.025], [6.399, 4.311, 22.069], [8.217, 6.948, 17.705], [9.898, 2.878, 23.596], [2.901, 0.435, 23.537], [8.152, 6.974, 23.17], [2.9, 2.876, 23.594], [2.96, 7.163, 19.615], [9.831, 9.85, 19.998], [1.153, 8.444, 21.772], [9.897, 5.685, 23.538], [2.904, 9.56, 22.069], [7.591, 2.648, 14.507], [10.176, 8.71, 14.069], [6.19, 5.313, 15.616], [4.291, 0.903, 15.458], [8.276, 5.988, 15.69], [1.236, 4.527, 17.947], [4.265, 2.262, 18.761], [8.573, 7.216, 13.462], [4.066, 7.21, 14.665], [7.262, 1.612, 17.515], [3.09, 4.905, 15.878], [2.919, 8.686, 17.93], [4.629, 5.974, 16.029], [1.292, 4.294, 14.607], [0.936, 0.163, 14.357], [6.824, 9.133, 14.486], [2.848, 10.141, 19.772], [6.041, 0.165, 15.187], [9.929, 8.127, 17.839], [8.252, 9.57, 17.88], [2.977, 10.422, 16.323], [4.656, 7.178, 17.54]]}, "structure_after_r2SCAN": {"cell_angstrom": [10.5, 10.5, 29.0], "elements": "O O Si O O O O Si Si O O Si O O O Si O O Si Si Si O O Si O O O Si O O Si Si O O O O O Si Si O O O Si Si O O Si O O Si O O O O O O O O O Si O Si Si O O O O Si Si O O Si O Hf O Hf O Hf Hf O O Hf Hf O O O O Hf O O O O O O O Hf O Hf O Hf O Hf O O Hf O O Hf O O O Hf O Hf O O O O O Hf O O O Hf O O O O Hf Hf O Hf Hf Hf O O O Hf O O O O O Hf O Dy O Ti Dy O O O O O O Dy Ti Dy O Ti O O Ti O O O", "tags": "0111010001010011100100100000110011000100101011101110101000011010111101111122111211212222112221121111121221112222222211111211121212211212222112221111111111111111111111", "positions_angstrom": [[2.293, 9.936, 7.376], [7.726, 0.556, 10.223], [5.255, 8.826, 11.361], [5.898, 5.092, 10.644], [10.026, 10.475, 7.581], [2.019, 6.54, 13.006], [7.614, 9.796, 6.272], [3.198, 8.731, 6.782], [0.568, 2.601, 8.849], [1.367, 2.668, 12.908], [9.346, 1.275, 5.484], [1.996, 1.203, 13.002], [1.461, 1.271, 8.857], [9.196, 4.045, 5.616], [5.94, 3.298, 12.507], [6.555, 6.381, 9.957], [6.282, 8.878, 12.597], [6.15, 9.936, 8.428], [1.002, 10.329, 8.276], [7.51, 3.301, 12.931], [3.392, 6.002, 7.658], [3.493, 7.612, 7.935], [8.075, 4.828, 12.864], [0.441, 7.893, 5.982], [5.853, 1.203, 6.466], [0.282, 7.858, 7.623], [1.754, 5.787, 7.724], [6.083, 5.442, 6.924], [10.359, 5.763, 12.143], [5.207, 10.342, 10.714], [0.398, 6.431, 8.434], [9.341, 2.633, 6.405], [8.048, 6.435, 10.691], [3.758, 3.646, 11.013], [2.081, 8.043, 5.71], [0.166, 2.857, 7.307], [4.703, 9.292, 6.3], [2.858, 4.477, 9.942], [6.062, 10.117, 6.812], [10.09, 9.16, 5.4], [4.456, 5.551, 12.75], [6.029, 2.026, 8.927], [3.632, 6.939, 13.058], [9.2, 10.286, 6.176], [0.95, 9.401, 9.579], [1.481, 3.747, 9.513], [0.821, 9.815, 11.102], [9.614, 5.577, 7.838], [9.922, 0.112, 11.45], [4.999, 4.385, 11.764], [9.781, 2.283, 9.811], [6.267, 6.156, 8.366], [3.885, 8.153, 11.967], [4.55, 5.86, 6.457], [1.991, 0.268, 11.651], [10.116, 6.56, 5.47], [7.469, 5.895, 6.15], [5.995, 3.833, 6.927], [8.076, 2.392, 7.385], [6.231, 0.523, 9.619], [3.541, 1.202, 13.541], [9.087, 5.544, 6.261], [8.982, 1.342, 10.861], [3.85, 4.76, 8.628], [0.792, 8.333, 11.853], [2.431, 5.857, 10.701], [5.826, 7.779, 10.274], [1.122, 6.62, 11.447], [6.465, 2.39, 7.41], [8.394, 2.303, 12.014], [0.322, 6.73, 9.968], [8.748, 6.129, 12.14], [4.869, 4.723, 17.494], [8.234, 0.574, 19.007], [4.773, 0.472, 21.187], [8.265, 1.734, 22.766], [3.054, 4.631, 19.471], [8.269, 5.803, 19.056], [3.111, 3.523, 17.191], [6.511, 2.885, 23.195], [4.757, 2.51, 15.988], [1.297, 0.959, 15.998], [10.011, 4.32, 21.664], [1.686, 2.005, 17.855], [4.772, 5.722, 21.182], [10.018, 0.444, 23.14], [1.261, 0.478, 21.183], [4.767, 6.982, 22.764], [9.979, 7.849, 15.711], [6.519, 7.057, 19.187], [10.02, 8.135, 23.193], [8.268, 8.45, 21.38], [4.77, 8.449, 21.375], [6.613, 9.735, 19.524], [6.813, 8.082, 15.583], [4.766, 1.734, 22.766], [6.494, 4.535, 19.54], [4.692, 6.013, 19.097], [2.069, 2.72, 15.547], [6.272, 3.192, 17.999], [6.594, 1.816, 19.48], [1.262, 1.735, 22.765], [8.586, 10.077, 14.308], [1.262, 3.202, 21.374], [1.264, 6.985, 22.76], [5.105, 9.834, 17.556], [8.17, 4.314, 17.543], [10.114, 3.524, 17.465], [6.521, 0.444, 23.138], [4.764, 3.196, 21.372], [3.014, 5.692, 23.126], [10.018, 9.572, 21.667], [8.26, 5.728, 21.183], [3.013, 4.315, 21.661], [8.262, 3.201, 21.376], [1.256, 5.725, 21.18], [9.915, 1.799, 16.094], [1.238, 7.423, 17.51], [0.86, 9.958, 17.384], [1.341, 6.023, 19.046], [10.072, 4.569, 15.564], [3.015, 8.132, 23.192], [9.97, 7.095, 19.161], [4.921, 0.564, 19.127], [9.812, 1.852, 18.822], [6.515, 5.692, 23.139], [10.011, 4.566, 19.415], [6.515, 8.134, 23.197], [8.113, 1.221, 15.464], [6.52, 9.568, 21.669], [8.273, 0.477, 21.185], [0.988, 0.598, 19.118], [6.634, 8.45, 17.702], [6.513, 4.319, 21.666], [8.314, 7.023, 17.398], [10.012, 2.886, 23.193], [3.015, 0.443, 23.134], [8.266, 6.982, 22.768], [3.014, 2.884, 23.191], [3.074, 7.207, 19.254], [9.947, 9.847, 19.576], [1.267, 8.452, 21.37], [10.011, 5.694, 23.136], [3.018, 9.568, 21.666], [7.664, 2.796, 14.444], [10.264, 8.79, 13.878], [6.289, 5.386, 15.262], [4.436, 1.019, 15.129], [8.379, 6.023, 15.407], [1.327, 4.611, 17.57], [4.373, 2.319, 18.412], [8.634, 7.293, 13.289], [4.072, 7.373, 14.539], [7.401, 1.64, 17.222], [3.197, 4.98, 15.574], [3.048, 8.744, 17.539], [4.74, 6.009, 15.759], [1.38, 4.378, 14.297], [1.069, 0.234, 14.068], [6.936, 9.192, 14.238], [2.967, 10.17, 19.364], [6.175, 0.251, 14.887], [10.024, 8.204, 17.563], [8.367, 9.652, 17.475], [3.14, 10.541, 16.001], [4.79, 7.241, 17.25]]}, "notes_on_the_results": {"known_limit": "Where our DFT code holds a lanthanide's 4f shell in the core, it uses pslibrary's PAW files with an added f projector. That projector was set by agreement with VASP, so a repeat in VASP isn't wholly independent. "}, "run_times": ["melt and quench of 2 cells with the learned potential PET-MAD, 64 runs (166 atoms): 2,446 to 5,198 s each on 4 vCPUs (AMD EPYC, Intel Xeon).", "r²SCAN relaxation in our DFT code, 127 runs (166 atoms): 114 to 1,018 s each on 16 vCPUs (AMD EPYC, Intel Xeon).", "HSE06 single point in our DFT code, 4 runs (166 atoms): 541 to 1,932 s each on 16 vCPUs (AMD EPYC, Intel Xeon)."]}